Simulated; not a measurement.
{"formula": "AgVSe2", "space_group": "Pbcm", "property": "Bader charges", "method": {"name": "r²SCAN, with Bader's analysis of the density", "program": "our DFT code", "known_error": "In our tests on over 100 crystals, our DFT code's and VASP's mean charges of an element differed by 0.01 e in the median, and by about 0.3 e at most, in perchlorates, where our DFT code's match a calculation with all the electrons."}, "notes": ["A Bader charge is not an oxidation state: in a salt it's usually smaller, and in an alloy it also counts how the atoms share the space.", "Our own script averages the atoms' charges, and gives any maximum of the density on a bond between two like atoms of a non-metal or metalloid to those atoms.", "The remaining notes are on the crystal's structure and ground state.", "r²SCAN can choose the wrong magnetic order, or give one to a crystal that really has none."], "caution": "The crystal's structure or ground state is in some doubt; see the notes after the results.", "structure": {"cell": {"a": 3.498, "b": 6.048, "c": 16.023}, "sites": [["Ag", "4c", 0.2405, 0.25, 0], ["V", "4d", 0.255, 0.5656, 0.25], ["Se", "8e", 0.247, 0.2334, 0.1554]], "relaxed_in": "r²SCAN", "starting_structure": "a calculated one from the Alexandria database"}, "values": {"mean_charges_e": {"Ag": 0.25, "V": 1.33, "Se": -0.79}, "mean_basin_volumes_Å3": {"Ag": 24.7, "V": 10.6, "Se": 24.7}}, "ground_state": {"method": "r²SCAN", "program": "our DFT code", "energy_above_hull_meV_per_atom": 85, "magnetic_order": "antiferromagnetic"}, "notes_on_the_results": {"notes": ["The remaining notes are on the crystal's structure and ground state.", "The crystal's relaxation began in space group P6_3/mmc with 8 atoms in the primitive cell, and didn't keep that symmetry.", "Another structure of this formula, one built by analogy with a form of AgCrSe₂, in space group Cm, lies 26 meV per atom below the crystal.", "A non-collinear magnetic order, of which none was calculated, is likely to be lower.", "Without a U, the gap in r²SCAN of a compound with moments on an open d shell can be several times too narrow."]}, "run_times": {"this_property": ["Our DFT code, r²SCAN single point with Bader charges (32 atoms, 108 k-points, spin-polarised): 1.7 min on 16 vCPUs (Intel Xeon)."]}}